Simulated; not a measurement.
{"formula": "ScPt", "space_group": "Pm-3m", "property": "plasma frequency and Fermi velocity", "method": {"name": "r²SCAN", "program": "The DFT code and BoltzTraP2 26.3.1", "known_error": "In our tests on 28 metals, its plasma frequencies missed the measured ones by 13% in the median and were mostly too high, most of all in the magnets Fe and FeSn, at 1.7 and 2.6 times the measured."}, "notes": ["BoltzTraP2 interpolated the bands from 204 irreducible k-points. The sums over the Fermi surface are at 300 K, without spin–orbit coupling. The plasma frequency is Drude's, unscreened. All electrons are taken to have one mean free path λ, which isn't calculated. Correlations that make electrons heavier are left out.", "The remaining notes are on the crystal's structure and ground state.", "A real form can lie above another if it is made at high pressure or temperature. DFT can also misrank two forms, as r²SCAN puts rutile above anatase, and hcp Co above bcc."], "caution": "The crystal's structure or ground state is in some doubt; see the notes after the results.", "structure": {"cell": {"a": 3.285}, "sites": [["Sc", "1a", 0, 0, 0], ["Pt", "1b", 0.5, 0.5, 0.5]], "relaxed_in": "r²SCAN", "starting_structure": "a calculated one from the Alexandria database"}, "values": {"plasma_frequency_eV": 7.49, "rms_fermi_velocity_1e5_m_per_s": 8.37, "resistivity_times_mean_free_path_1e-16_ohm_m2": 7.48}, "ground_state": {"method": "r²SCAN", "program": "dft", "energy_above_hull_meV_per_atom": 15, "magnetic_order": "none"}, "notes_on_the_results": {"notes": ["On their own k-mesh, these sums have 0.54 states per eV and atom at the Fermi level.", "The remaining notes are on the crystal's structure and ground state.", "The crystal's relaxation began in space group Pmma with 4 atoms in the primitive cell, and ended within 0.03 Å of the higher symmetry of space group Pm-3m.", "The crystal lies 15 meV per atom above another structure of this formula, one from OQMD in space group Cmcm."]}, "run_times": {"this_property": ["r²SCAN single point with band energies, 3 runs (2 atoms, 1,372 k-points): from 6 s (bands at 85 k-points) to 9 s (bands at 320 k-points) on 4 vCPUs (Intel Xeon), summing to 21 s.", "BoltzTraP2, band interpolation and Boltzmann transport, 2 runs (2 atoms, 2 bands): 6 s (85 irreducible k-points) and 8 s (204 irreducible k-points) on 4 vCPUs (AMD EPYC).", "Together these used 2.3 vCPU-minutes."]}}